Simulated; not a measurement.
{"formula": "La3BiTe6", "space_group": "Cmc2_1", "property": "Bader charges", "method": {"name": "r²SCAN+rVV10, with Bader's analysis of the density", "program": "our DFT code", "known_error": "In our tests on over 100 crystals, our DFT code's and VASP's mean charges of an element differed by 0.01 e in the median, and by about 0.3 e at most, in perchlorates, where our DFT code's match a calculation with all the electrons."}, "notes": ["Sites are numbered by element in the order of the structure's list, and are given only where an element's atoms differ by 0.05 e or more.", "A Bader charge is not an oxidation state: in a salt it's usually smaller, and in an alloy it also counts how the atoms share the space.", "Our own script averages the atoms' charges, and gives any maximum of the density on a bond between two like atoms of a non-metal or metalloid to those atoms.", "The values leave out spin–orbit coupling.", "The remaining notes are on the crystal's structure and ground state.", "The ground state's band edges weren't searched for again with spin–orbit coupling, so its gap with that may be too wide. The ground state's two gaps alone don't show whether spin–orbit coupling has inverted the bands.", "Without spin–orbit coupling, the gap in r²SCAN+rVV10 of a compound of Pb, Bi or Po can be far wider than the real one, as it is in PbTe and Bi₂Te₃.", "With spin–orbit coupling a gap in r²SCAN+rVV10 is usually too narrow, unless the bands are inverted, so it needn't be nearer the real one than the gap without."], "values": {"mean_charges_e": {"La": 1.73, "Bi": 0.76, "Te": -0.99}, "charges_of_unlike_sites_e": {"Te1": -0.9, "Te2": -1.05, "Te3": -1.13, "Te4": -0.87}, "mean_basin_volumes_Å3": {"La": 23.9, "Bi": 31.5, "Te": 44.6}}, "structure": {"cell": {"a": 12.348, "b": 15.447, "c": 7.78}, "sites": [["La", "4a", 0, 0.094, 0], ["La", "8b", 0.182, 0.4009, 0.1134], ["Bi", "4a", 0, 0.3233, 0.6282], ["Te", "4a", 0, 0.2648, 0.2577], ["Te", "4a", 0, 0.4946, 0.8697], ["Te", "8b", 0.1655, 0.0367, 0.3034], ["Te", "8b", 0.1703, 0.2362, 0.8277]], "relaxed_in": "r²SCAN+rVV10", "starting_structure": "a calculated one from the Alexandria database"}, "ground_state": {"method": "r²SCAN+rVV10", "program": "our DFT code", "energy_above_hull_meV_per_atom": 87, "magnetic_order": "none"}, "run_times": {"this_property": ["Our DFT code, r²SCAN+rVV10 single point with Bader charges (20 atoms, 54 k-points): 57 s on 16 vCPUs (Intel Xeon)."]}}